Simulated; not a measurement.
{"formula": "YNbSn", "space_group": "P4/nmm", "property": "electric field gradients and quadrupole couplings", "method": {"name": "r²SCAN", "program": "dft", "known_error": "In our tests on 74 crystals, none a known magnet or with a U, 83 quadrupole couplings lay typically 10% from the measured ones, but small ones can be far off, and in four salts with nearly degenerate d orbitals Fe's Mössbauer splittings were mostly 1.6 to 3 times too large."}, "notes": ["The gradients are for atoms at rest. Vzz is the tensor's principal value of largest size. A coupling is the size of eQVzz/h, for the isotope's tabulated quadrupole moment Q (Stone, IAEA, INDC(NDS)-0833, 2021).", "Spin–orbit coupling is left out, which can move the gradients at and beside Sn. In our tests it moved some heavy elements' by next to nothing, and Bi's in Bi₂Se₃ by over half.", "The gradients are those of the magnetic state, whose order, uneven filling of the orbitals or slight distortion can give a site a gradient or an asymmetry that the structure's symmetry forbids. Where it makes a site's atoms differ, the largest is given. An NQR line leaves out the hyperfine field of that order, which would split it.", "The remaining notes are on the crystal's structure and ground state.", "r²SCAN can give a metal moments that are too large, or that the real one lacks, and can choose the wrong order."], "caution": "Some of these results are doubtful; see the notes after them.", "values": {"sites": {"Y": {"Vzz_1e21_V_per_m2": -3.33, "asymmetry": 0.0}, "Nb": {"Vzz_1e21_V_per_m2": 2.24, "asymmetry": 0.0, "Vzz_axis": "along c", "isotope": "93Nb", "quadrupole_coupling_size_MHz": 17.3, "highest_NQR_line_MHz": 2.89}, "Sn": {"Vzz_1e21_V_per_m2": -1.83, "asymmetry": 0.0}}}, "structure": {"origin_choice": 2, "cell": {"a": 4.192, "c": 8.197}, "sites": [["Y", "2c", 0.25, 0.25, 0.3508], ["Nb", "2a", 0.75, 0.25, 0], ["Sn", "2c", 0.25, 0.25, 0.7514]], "relaxed_in": "r²SCAN", "starting_structure": "a calculated one from the Alexandria database"}, "ground_state": {"method": "r²SCAN", "program": "dft", "energy_above_hull_meV_per_atom": 49, "magnetic_order": "ferromagnetic"}, "notes_on_the_results": {"notes": ["By Löwdin's projections, Nb's d orbitals hold 4.31 electrons, and dxy + dx²−y² − (dxz + dyz)/2 − dz² is +0.12, with z along the axis of Vzz. These counts move charge from anions to cations, so they compare only between sites with like neighbours, and to about 0.03 electron. A positive imbalance makes Vzz more positive, but uneven p orbitals, which aren't counted, often outweigh it.", "At Y and Sn, a coarser mesh of k-points may change the gradient by up to a quarter, or by 0.04 × 10²¹ V/m² where it is small."]}, "run_times": {"this_property": ["r²SCAN single point with electric field gradients, 2 runs (6 atoms, spin-polarised): 26 s (1,280 k-points) and 39 s (2,744 k-points) on 16 vCPUs (AMD EPYC).", "r²SCAN single point (6 atoms, 576 k-points, spin-polarised): 25 s on 4 vCPUs (AMD EPYC).", "Together these used 19 vCPU-minutes."]}}